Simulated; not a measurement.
{"fragment": "N2H4", "formula": "H4N2", "covered_by": "NH*, 12 in the cell, or 8.9 a nm²", "face": "Ru(10-15)", "about": "Part of a network of reactions for the thermal atomic layer deposition of Ru on itself. The slab was cut from the crystal at rev-vdW-DF2's lattice (a = 2.711, c = 4.276 Å), and is 7.2 Å thick, with its lowest 50% of atoms held. It has narrow (0001) terraces, between steps of both close-packed sorts. In rev-vdW-DF2's tests of this slab with Cl, CO and an adatom, a finer k-mesh than the energies' moved an energy of adsorption by up to 0.01 eV (0.6%), a wider cell (where the site was the same) by 0.01 eV (0.6%), and more held layers by 0.13 eV (7.0%), where the percentages are of those energies' mean size.", "method": "Plane-wave PAW DFT in our DFT code. rev-vdW-DF2 made the structures and vibrations, from starts that learned potentials proposed, and r²SCAN+rVV10, optB88-vdW and RPBE are single points on those structures. optB88-vdW is close kin to rev-vdW-DF2, so their agreement shows little. RPBE has no dispersion, so it binds large fragments too weakly, to the slab and to each other. A star marks what is adsorbed. Energies are electronic, with no zero-point energy unless they say so. PET-MAD ran with D3 dispersion. The slab is Ru80, with its lowest 40 atoms held, in a cell of 1.35 nm² by 22.5 Å, with a dipole correction. Its k-mesh is 2×2 shifted for structures and 3×3 for energies, which are extrapolated from a Gaussian smearing of 0.2 eV. Each energy had a search for lower electronic states. rev-vdW-DF2's also tested for a magnet, and the other methods have spin only where it found one. In a bond or a structure the slab's atoms are marked (s) and the layer's (l), and z is from the slab's highest atom under the layer alone. Atoms count as bonded within 1.22 times the sum of their covalent radii plus 0.1 Å, and hollows of different stacking aren't told apart. Wavenumbers are with the slab held still, so by the reduced mass the stretch of a bond to one of its atoms is too low, by up to about half where that atom is much the lighter. The layer is held still too, so the stretch of a heavy atom's bond to one of its light atoms can be several times too low. The layer's copies are spectators, and whatever the equation names is added to them. Every structure has that same count, which stay whole on the slab but are arranged anew, and its energy is taken against the layer alone, as its own search arranged it, which needn't be the lowest way. What is added can squeeze the spectators into the rest of a small cell, which can cost more than on a wide face at this coverage. Only a metal atom that is added, bare or in a complex, may bond to spectators, and not if one of its ligands is their like. Any other bond to one counts as another species, and so as another step. Whether such a layer would form, or last at a process's temperature, isn't tested here.", "the_layer_alone_in_rev-vdW-DF2": {"copies_by_their_bonds": {"N to 3 Ru": 8, "N to 4 Ru": 2, "N to 2 Ru": 2}}, "known_errors": ["Against 9 binding energies of H, O and small molecules on Ru, Rh and Ir, derived from measurements, the mean absolute error was 0.33 eV (29% of the mean size) in rev-vdW-DF2, 0.49 (43%) in r²SCAN+rVV10, 0.33 (29%) in optB88-vdW and 0.29 (25%) in RPBE. In rev-vdW-DF2, all of them were too strong. RPBE's error is mostly that of NH₃ and two alkanes, which it binds too weakly or not at all. In rev-vdW-DF2, 7 differences between them of over 0.2 eV (0.61 on average) were 25% off, and 100% had the right sign. So rev-vdW-DF2 missed our pass mark (0.2 eV and 25%, with differences under 50% off and 85% right in sign). Trends between faces are barely tested. No measured case had a halogen, a precursor or a large ligand, or was on Mo or a compound.", "That check is of clean faces. Among spectators only two values were checked, water's binding among O on Ru and CO's barrier to burning among O on Rh (with 0.44 of a layer, against the measured 0.5), and the mean absolute error was 0.18 eV (20% of the mean size) in rev-vdW-DF2, 0.33 (37%) in r²SCAN+rVV10, 0.18 (21%) in optB88-vdW and 0.27 (30%) in RPBE. These are too few for a pass.", "A lower arrangement may exist. A fragment that is no step's reactant has seldom had such a start.", "Of 161 random states and tops on covered faces, a search twice as long from another seed found one lower by over 0.1 eV for 29 (18%), by 1.12 eV at most, and only a higher one for 25. It found one for 1 of the 2 that had none.", "In 14 random cases with no spin in the narrower cells, VASP's r²SCAN+rVV10 gave the saddles' heights over their two ends within 0.008 eV of this program's on average (1.0% of their mean size), and 0.04 eV at worst."], "search": "The learned potential PET-MAD relaxed 64 starts, and then 32 changes to the lowest. Another learned potential relaxed the lowest again. DFT relaxed 5 of the proposed structures.", "reaction": "N2H4(g) → N2H4*", "its_energy_eV": {"covered": {"rev-vdW-DF2": -1.07, "r²SCAN+rVV10": -1.3, "optB88-vdW": -1.04, "RPBE": -0.02, "range": "1.28 eV, 149% of their mean size (0.26 eV without RPBE)", "signs": "too near zero to tell"}, "clean": {"rev-vdW-DF2": -2.04, "r²SCAN+rVV10": -2.25, "optB88-vdW": -2.0, "RPBE": -1.19}}, "rise_from_the_clean_face_eV": {"rev-vdW-DF2": 0.97, "r²SCAN+rVV10": 0.95, "optB88-vdW": 0.96, "RPBE": 1.17, "range": "0.22 eV, 22% of their mean size (0.02 eV without RPBE)", "signs": "agree"}, "in_rev-vdW-DF2": {"bonded": "N to 1 Ru", "bonded_on_the_clean_face": "N to 1 Ru (×2)", "bonds_to_the_slab_Å": {"N1–Ru(s)": [2.21]}, "own_bonds_Å": {"N1–H2": 1.03, "N1–H3": 1.04, "N1–N4": 1.46, "N4–H5": 1.03, "N4–H6": 1.04}, "bader_charge_e": 0.08, "bader_charges_e": {"N1": -0.69, "H2": 0.36, "H3": 0.39, "N4": -0.68, "H5": 0.34, "H6": 0.36}, "work_function_eV": {"the_layer_alone": 3.42, "with_it": 3.14}, "wavenumbers_cm-1": "91 127 169 205 316 379 551 913 1083 1107 1198 1418 1531 1594 3158 3169 3338 3356", "to_the_nearest_spectators_Å": ["N4–H(l) 2.41", "H6–N(l) 2.53", "N1–N(l) 3.03"], "structure_Å": "N1 0.00 0.00 1.61; H2 0.19 0.65 2.38; H3 -0.80 0.38 1.07; N4 -0.45 -1.26 2.19; H5 0.41 -1.70 2.57; H6 -0.66 -1.84 1.35; Ru(s) 1.58 0.01 0.07; H(l) -2.70 -0.56 1.68; N(l) -2.71 -3.24 0.84; N(l) 2.54 1.54 1.02"}, "run_times": ["a search for a fragment's layers with the learned potential PET-MAD (128 atoms): 2,091 s on 16 vCPUs (AMD EPYC).", "anneals by molecular dynamics, and relaxations with a learned potential, and not DFT (104 atoms): 143 s on one shared H100.", "relaxations with a learned potential, and not DFT, 2 runs (104 to 110 atoms): 1 s each on one shared H100.", "rev-vdW-DF2 relaxation of a slab in our DFT code, 9 runs (104 to 110 atoms): 121 to 341 s each on 16 vCPUs (AMD EPYC, Intel Xeon).", "rev-vdW-DF2 single point on a slab in our DFT code, with a search for lower electronic states, 3 runs (104 to 110 atoms): 117 to 538 s each on 16 vCPUs (AMD EPYC, Intel Xeon).", "a search for a fragment's poses with the learned potential PET-MAD (86 atoms): 300 s on 16 vCPUs (Intel Xeon).", "a search for a fragment's poses among spectators with the learned potential PET-MAD (110 atoms): 454 s on 16 vCPUs (Intel Xeon).", "r²SCAN+rVV10 single point on a slab in our DFT code, with a search for lower electronic states, 2 runs (104 to 110 atoms): 251 to 454 s each on 16 vCPUs (AMD EPYC, Intel Xeon).", "optB88-vdW single point on a slab in our DFT code, with a search for lower electronic states, 2 runs (104 to 110 atoms): 66 to 75 s each on 16 vCPUs (AMD EPYC).", "RPBE single point on a slab in our DFT code, with a search for lower electronic states, 2 runs (104 to 110 atoms): 65 to 80 s each on 16 vCPUs (Intel Xeon).", "rev-vdW-DF2 force constants of an adsorbate by finite differences in our DFT code (110 atoms): 2,803 s on 16 vCPUs (Intel Xeon)."]}